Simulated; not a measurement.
{"formula": "FePt6Zn", "space_group": "P4/mmm", "property": "magnetic moments under pressure", "method": {"name": "r²SCAN, from cells of slightly less and more volume with the shape and atoms relaxed, at 0 K", "program": "dft", "known_error": "In our tests of r²SCAN on three strongly magnetic metals, the net moment's fall with pressure was within 12% of the measured one in two of them, but three times too small in YFe₂, and in 29 crystals whose d ln m/d ln V was 1 or more, another meta-GGA found no magnetic order in half, and typically differed by a factor of two in the rest."}, "notes": ["The values leave out spin–orbit coupling.", "The remaining notes are on the crystal's structure and ground state.", "r²SCAN can give a metal moments that are too large, or that the real one lacks, and can choose the wrong order."], "structure": {"cell": {"a": 3.895, "c": 7.759}, "sites": [["Fe", "1a", 0, 0, 0], ["Pt", "1c", 0.5, 0.5, 0], ["Pt", "1d", 0.5, 0.5, 0.5], ["Pt", "4i", 0, 0.5, 0.2468], ["Zn", "1b", 0, 0, 0.5]], "relaxed_in": "r²SCAN", "starting_structure": "a calculated one from the Open Quantum Materials Database"}, "values": {"log_moment_slope_with_log_volume": 0.82, "hydrostatic_bulk_modulus_GPa": 241}, "ground_state": {"method": "r²SCAN", "program": "dft", "energy_above_hull_meV_per_atom": 0, "magnetic_order": "ferromagnetic"}, "notes_on_the_results": {"notes": ["With 2% less and more volume (steps of 0.02 in ln V), and the shape and atoms relaxed, in the same magnetic order, the pressure changes by +5.06 and −4.56 GPa, which is a bulk modulus of 241 GPa. Each 1% of volume changes a by 0.34% and c by 0.32%.", "The integral of the spin density's size, which is 0.66 μB per atom, changes by −1.64% when squeezed and by +1.65% when stretched, so d ln m/d ln V is 0.82. The net moment changes by −0.078 and +0.076 μB per formula unit."]}, "run_times": {"this_property": ["r²SCAN relaxation in a fixed cell, 5 runs (8 atoms, 810 k-points, spin-polarised): from 8 s (1 step) to 22 s (3 steps) on 16 vCPUs, summing to 64 s."]}}